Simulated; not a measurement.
{"formula": "Sr2Ni3CuGe2", "space_group": "P3m1", "property": "relaxed structure and formation energy", "method": {"name": "r²SCAN", "program": "dft", "known_error": "On alloys and other crystals with few anions or none in our tests, it missed measured formation enthalpies by 0.05 eV per atom and volumes by 1.5% on average. Its competing phases and elements may have used any of our builds. Put on one zero, their energies agreed within 0.13 meV per atom in nine of ten, but about one magnetic run in fifty ended in another state."}, "notes": ["A learned potential took the relaxation's first steps, and DFT finished it. No distortion of lower symmetry was looked for, except any that an order of spins or orbitals brings, so the crystal may be unstable against one.", "The hull is built from a list of measured and predicted phases of these elements, in the same method. Most of those were relaxed by a learned potential and then loosely by DFT, which in a few left the potential's cell as it was.", "In our tests the cohesive energies of 22 transition metals missed by 0.4 eV per atom on average, and a compound carries its elements' errors in proportion.", "The states at the Fermi level are averaged over about 0.1 eV.", "A label such as Sr1 counts that element's sites, in the structure's order.", "The formation energy is relative to fcc Sr (ferromagnetic in r²SCAN, unlike the real metal; the moments lower that metal by about 8 meV per Sr atom), ferromagnetic fcc Ni, fcc Cu and diamond Ge.", "Our list of phases has no other structure of this formula, so none was compared."], "structure": {"cell": {"a": 4.122, "c": 10.508}, "sites": [["Sr", "1a", 0, 0, 0], ["Sr", "1b", "1/3", "2/3", 0.4934], ["Ni", "1a", 0, 0, 0.2771], ["Ni", "1a", 0, 0, 0.7168], ["Ni", "1b", "1/3", "2/3", 0.2113], ["Cu", "1b", "1/3", "2/3", 0.7833], ["Ge", "1c", "2/3", "1/3", 0.2447], ["Ge", "1c", "2/3", "1/3", 0.7317]], "relaxed_in": "r²SCAN", "before_relaxation": {"source": "a calculated one from the Open Quantum Materials Database", "space_group": "P3m1", "cell": {"a": 4.154, "c": 10.493}, "sites": [["Sr", "1a", 0, 0, 0], ["Sr", "1b", "1/3", "2/3", 0.493], ["Ni", "1a", 0, 0, 0.2788], ["Ni", "1a", 0, 0, 0.714], ["Ni", "1b", "1/3", "2/3", 0.2097], ["Cu", "1b", "1/3", "2/3", 0.785], ["Ge", "1c", "2/3", "1/3", 0.2445], ["Ge", "1c", "2/3", "1/3", 0.7342]]}}, "values": {"formation_energy_eV_per_atom": -0.385, "energy_above_hull_meV_per_atom": 32, "cohesive_energy_eV_per_atom": 4.04, "band_gap_eV": 0.0, "states_at_fermi_level_per_eV_per_atom": 0.49, "unenhanced_sommerfeld_coefficient_mJ_per_K2_per_mol_of_atoms": 1.16, "density_g_per_cm3": 6.02, "volume_Å3_per_atom": 19.32, "magnetic_order": "none", "dimensions_of_bonding": 3, "is_polar": true, "nearest_neighbours_Å": {"Ni–Ge": 2.38, "Cu–Ge": 2.44, "Sr–Ni": 2.91}, "neighbours": {"Sr1": "5 Ni (1 at 2.91, 1 at 2.98 and 3 at 3.25 Å), 3 Cu at 3.29 Å and 6 Ge (3 at 3.50 and 3 at 3.69 Å)", "Sr2": "7 Ni (1 at 2.96, 3 at 3.29 and 3 at 3.34 Å), 1 Cu at 3.05 Å and 6 Ge (3 at 3.45 and 3 at 3.53 Å)", "Ni1": "3 Ge at 2.40 Å, 3 Ni at 2.48 Å and 4 Sr (1 at 2.91 and 3 at 3.29 Å)", "Ni2": "3 Ge at 2.38 Å, 3 Cu at 2.48 Å and 4 Sr (1 at 2.98 and 3 at 3.34 Å)", "Ni3": "3 Ge at 2.41 Å, 3 Ni at 2.48 Å and 4 Sr (1 at 2.96 and 3 at 3.25 Å)", "Cu": "3 Ge at 2.44 Å, 3 Ni at 2.48 Å and 4 Sr (1 at 3.05 and 3 at 3.29 Å)", "Ge1": "6 Ni (3 at 2.40 and 3 at 2.41 Å) and 6 Sr (3 at 3.50 and 3 at 3.53 Å) [icosahedron]", "Ge2": "3 Ni at 2.38 Å, 3 Cu at 2.44 Å and 6 Sr (3 at 3.45 and 3 at 3.69 Å)"}, "lowest_mixture_of_other_formulas": [{"formula": "SrNiGe", "space_group": "P2_13", "share_of_atoms": 0.703, "formation_energy_eV_per_atom": -0.554, "structure_is_by_analogy": true}, {"formula": "SrNiCu12", "space_group": "Fm-3c", "share_of_atoms": 0.146, "formation_energy_eV_per_atom": -0.049, "structure_is_by_analogy": true}, {"formula": "Ni", "share_of_atoms": 0.104}, {"formula": "SrNi5Ge3", "space_group": "Cmcm", "share_of_atoms": 0.047, "formation_energy_eV_per_atom": -0.428, "structure_is_from": "Alexandria"}], "energy_above_that_mixture_meV_per_atom": 32}, "notes_on_the_results": {"notes": ["The SrNiGe in the mixture lies 3 meV per atom below a measured form, which is in space group Pnma (COD 4335169).", "No lower state came from starting with parallel or opposed spins."]}, "run_times": {"relaxation_and_ground_state": ["The learned potential PET-OMat, first guess at the structure, which DFT may not use (8 atoms): 7 s on 4 vCPUs (AMD EPYC).", "r²SCAN single point, 10 runs (8 atoms): from 10 s (243 k-points, light settings) to 24 s (243 k-points, spin-polarised, light settings) on 4 vCPUs (AMD EPYC), summing to 3.1 min.", "r²SCAN single point, 2 runs (16 atoms, 144 k-points, spin-polarised, light settings): 30 to 32 s each on 16 vCPUs (AMD EPYC).", "r²SCAN relaxation (8 atoms, 243 k-points, 5 steps): 22 s on 4 vCPUs (AMD EPYC).", "r²SCAN relaxation (8 atoms, 576 k-points, 4 steps): 14 s on 16 vCPUs (AMD EPYC).", "r²SCAN single point with band energies (8 atoms, 400 k-points, bands at 192 k-points): 16 s on 16 vCPUs (AMD EPYC).", "Together these used 39 vCPU-minutes."]}}